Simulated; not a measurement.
{"title": "First ligand exchange, on hydroxylated β-Ga₂O₃(010), with 5.8 terminal OH and 5.8 bridging OH per nm²: SiH₂Cl₂ binds at O–H and loses Cl as HCl", "sort": "first ligand exchange", "process": "Steps of this sort occur in a precursor's half-cycle of atomic layer deposition. These molecules and this surface are one of many combinations that were calculated for comparison, and need not be a working process.", "equation": "O–H* + SiH₂Cl₂ → O–SiH₂Cl* + HCl", "notation": "A star marks what is bound to the surface.", "surface": "hydroxylated β-Ga₂O₃(010), with 5.8 terminal OH and 5.8 bridging OH per nm²", "molecules": ["SiH₂Cl₂, dichlorosilane (DCS)", "HCl, hydrogen chloride"], "series": [{"series": "on several surfaces: SiH₂Cl₂ binds at X–H and loses Cl as HCl", "what_changes": "the surface", "here": "hydroxylated β-Ga₂O₃(010), with 5.8 terminal OH and 5.8 bridging OH per nm²"}, {"series": "on hydroxylated β-Ga₂O₃(010), with 5.8 terminal OH and 5.8 bridging OH per nm²: SiH₂L₂ binds at O–H and loses L as HL", "what_changes": "the ligand L", "here": "Cl"}, {"series": "on hydroxylated β-Ga₂O₃(010), with 5.8 terminal OH and 5.8 bridging OH per nm²: a precursor of Si binds at O–H and loses Cl as HCl", "what_changes": "the rest of the precursor", "here": "SiH₂Cl₂"}], "method": {"slab": "The slab was cut from the bulk crystal, with 6 planes, of which the lowest 2 are held. Water was split on it, at places that were sought with the learned potential PET-MAD and ranked in r²SCAN+rVV10. Its back has the same ending, which is held too. The cell has r²SCAN+rVV10's own lattice constants. For this record DFT relaxed all but the 64 held atoms of the slab's 168 (Ga₄₈H₃₂O₈₈), in a periodic cell of 11.59 by 12.21 Å at 104° (1.37 nm²) that is 27.5 Å high. Any DFT that went into making the slab beforehand, as for its lattice constants, was done in our DFT code, another plane-wave PAW code.", "dft": "Plane-wave PAW DFT in VASP 6.6.1, with a cutoff of 500 eV, the Γ point alone, Gaussian smearing of 0.01 eV and a dipole correction. Each gas is one molecule in a box, at the same cutoff. The PAW datasets are VASP's Cl_h, Ga_d, H_GW, O_GW_new and Si, whose projectors are applied in real space on slabs. Structures were converged on r²SCAN+rVV10's own forces, to 0.03 eV/Å unless a doubt says otherwise, by our optimiser, in which a learned potential only chooses the next point. Each energy is then a single point from a fresh start, with its total moment held at a whole number. Where a closed shell on a slab had orbitals that polarise easily, or a narrow gap, a start with opposed moments was tried too, and a triplet if that won, if the gap was narrow or, in r²SCAN+rVV10, if one atom had filled and empty levels close together. A molecule with a small gap was tried at other total moments. Other methods began from r²SCAN+rVV10's moments, and on a slab kept an open shell's total. The lowest state is given, and that search can miss a lower one. The values in HSE06-D3(BJ), rev-vdW-DF2 and RPBE are such single points on r²SCAN+rVV10's structures, and not those methods' own minima or saddles. RPBE has no dispersion term, so can put a state that dispersion binds, as it does a large adsorbed molecule, far too high. Short launches in RPBE start each run, seed its spins, and print the charges of r²SCAN+rVV10's orbitals, which they then hold still. Their energies and forces, of which VASP can warn, aren't used.", "search": "Paths were searched with the potential PET-MAD (PET-MAD-S 1.6, learned from r²SCAN without spin), with D3(BJ) added. From 22 choices of reacting atoms it relaxed 224 poses with the bonds half made, tried to climb from 35 of them to saddles, and drove the bonds from 20 other starts, and found 10 paths, repeats included. The choices were of these sorts: at an OH bonded to one Ga, with that group's own hydrogen; at an OH bonded to one Ga, with the proton of a neighbour, an OH bonded to one Ga; at an OH bonded to one Ga, with the proton of a neighbour, an OH bonded to two Ga. A second learned potential made 184 further searches for saddles and relaxed 200 poses of the adsorbed gas. 8 of the lowest paths were then tried in DFT. The record gives one that runs downhill from the gas if there is one, and otherwise the lowest, preferring those without side reactions. Each saddle has a negative curvature in DFT, and was followed down on both sides. A lower path, or another reaction altogether, may exist. Any barrier between the gas and the path's start wasn't searched for in DFT.", "zero_point_terms": "They are harmonic, from the vibrations of 15 atoms at and around the reacting bonds, with all the others held. Each is for r²SCAN+rVV10's own states, and needn't suit a method whose value is between others. DFT's are from central differences of 0.03 Å, which soften the turning of an X–H, so that a free H₂'s or HF's reads up to about 200i cm⁻¹. "}, "known_errors": ["This sort of step missed our check against measurements. Against 4 measured apparent activation energies, of silanes with silica's OH and of water with Al–CH₃, with zero-point terms added, r²SCAN+rVV10 was off by 0.27 eV on average (31% of their mean size), and too low in 2. On the same structures the error was 0.26 eV (30%) in HSE06-D3(BJ), 0.28 eV (33%) in rev-vdW-DF2, 0.48 eV (56%) in RPBE. Of 5 differences over 0.3 eV between those cases, r²SCAN+rVV10 had the right sign in 3, and was off by 0.45 eV (55%) on average. One reference was measured in supercritical CO₂, and one is our slope through two measured rates. No barrier of a metal precursor, or on a nitride, was checked. As a rough test of energies, one molecule's ligand exchanges in r²SCAN+rVV10 released this share of a whole cycle's measured heat, which includes the film's condensation: 72% for Al₂O₃. These checks, and any counts of repeated searches, are from calculations in our DFT code, another code. On our DFT code's structures for 81 cases, VASP's barriers and energies differed from that code's by a mean 0.016 eV in r²SCAN+rVV10 (1.4% of their mean size), by 0.009 eV or less in HSE06-D3(BJ) and RPBE (under 1%), and by 0.031 eV in rev-vdW-DF2 (3%). In the 38 quickest of 64 cases that were repeated whole, r²SCAN+rVV10's values differed by a median 0.013 eV (1%). But three of those searches ended with another path or site, and had values up to fourfold, or 1.5 eV, apart.", "In 97 random steps of this kind, searched with one potential, a second search with twice the tries found a path more than 0.1 eV lower, or one with no barrier, in 16, where barriers averaged 0.9 eV. Three slower ones hadn't ended, and neither search can find a mechanism that wasn't among its routes.", "In our DFT code, a finer k-mesh moved barriers and reaction energies by under 0.01 eV on average (under 1%), and by 0.17 eV at most.", "Energies are electronic ones, extrapolated to no smearing, with no zero-point, thermal or entropy terms and no spin–orbit coupling. They hold for this slab and coverage, and the slab's size wasn't varied for this case."], "doubts": ["Some of these results are doubtful; see the notes after them."], "reacting_bonds": {"site_and_mechanism": "at an OH bonded to one Ga, with that group's own hydrogen", "bonds_to_form": ["H163–Cl173", "Si169–O157"], "bonds_to_break": ["O157–H163", "Si169–Cl173"]}, "outcome": "Two saddles were found on the path. The path's largest rise is from intermediate 1 to the products apart.", "values": [{"quantity": "barrier, with further reactions", "definition": "The energy of saddle 2 less that of intermediate 1. It's the path's largest rise from a minimum to a later saddle. It isn't that of the equation as written, since other bonds have changed too (in intermediate 1, O159–H163 formed).", "eV": {"r²SCAN+rVV10": 1.17, "HSE06-D3(BJ)": 1.17, "rev-vdW-DF2": 1.02, "RPBE": 0.88}, "agreement": "The slab's 3 methods with dispersion span 0.15 eV, or 13% of r²SCAN+rVV10's value.", "zero_point_term_to_add_eV": {"r²SCAN+rVV10": -0.16}}, {"quantity": "saddle's energy from the gas", "definition": "The energy of saddle 1 less that of the reactants apart. It's negative where the saddle lies below the gas's level.", "eV": {"r²SCAN+rVV10": -0.19, "HSE06-D3(BJ)": -0.23, "rev-vdW-DF2": -0.1, "RPBE": 0.71}, "agreement": "The slab's 3 methods with dispersion agree on the sign, and span 0.13 eV, or 68% of r²SCAN+rVV10's value. RPBE, without dispersion, has the opposite sign to r²SCAN+rVV10.", "zero_point_term_to_add_eV": {"r²SCAN+rVV10": 0.03}}, {"quantity": "reverse barrier, with further reactions", "definition": "The energy of saddle 1 less that of intermediate 1. It's the largest such rise on the way back from the path's end. It isn't that of the equation as written, since other bonds have changed too (in intermediate 1, O159–H163 formed).", "eV": {"r²SCAN+rVV10": 1.53, "HSE06-D3(BJ)": 1.47, "rev-vdW-DF2": 1.31, "RPBE": 0.96}, "agreement": "The slab's 3 methods with dispersion span 0.22 eV, or 14% of r²SCAN+rVV10's value.", "zero_point_term_to_add_eV": {"r²SCAN+rVV10": -0.01}}, {"quantity": "largest rise, with further reactions", "definition": "Each method's own largest rise from one state to a later one, between the reactants and the products, among the states that it calculated. In r²SCAN+rVV10 it's from intermediate 1 to the products apart. It isn't that of the equation as written, since other bonds have changed too (in intermediate 1, O159–H163 formed).", "eV": {"r²SCAN+rVV10": 1.51, "HSE06-D3(BJ)": 1.45, "rev-vdW-DF2": 1.29, "RPBE": 0.88}, "agreement": "The slab's 3 methods with dispersion span 0.22 eV, or 15% of r²SCAN+rVV10's value.", "zero_point_term_to_add_eV": {"r²SCAN+rVV10": -0.15}}, {"quantity": "adsorption energy", "definition": "The energy of the adsorbed complex less that of the reactants apart. It's negative where the gas binds. The value includes a change of the surface's own, in which O135–H147 and O138–H150 parted. Places near the reacting sites were searched, and DFT also began from the lowest pose of a separate search over the whole face.", "eV": {"r²SCAN+rVV10": -1.05, "HSE06-D3(BJ)": -1.06, "rev-vdW-DF2": -0.79, "RPBE": 0.82}, "agreement": "The slab's 3 methods with dispersion agree on the sign, and span 0.27 eV, or 26% of r²SCAN+rVV10's value. RPBE, without dispersion, has the opposite sign to r²SCAN+rVV10.", "zero_point_term_to_add_eV": {"r²SCAN+rVV10": 0.07}}, {"quantity": "reaction energy", "definition": "The energy of the products apart less that of the reactants apart. It's negative where the step releases energy. The surface after was relaxed from this path's end, and may not be in its lowest form.", "eV": {"r²SCAN+rVV10": -0.21, "HSE06-D3(BJ)": -0.25, "rev-vdW-DF2": -0.12, "RPBE": 0.29}, "agreement": "The slab's 3 methods with dispersion agree on the sign, and span 0.13 eV, or 62% of r²SCAN+rVV10's value. RPBE, without dispersion, has the opposite sign to r²SCAN+rVV10.", "zero_point_term_to_add_eV": {"r²SCAN+rVV10": -0.11}}, {"quantity": "reaction energy to the lowest product found", "definition": "The same equation's energy, to the lowest product of a separate search over sites and conformers, which a learned potential proposed and DFT relaxed. No path to that product was calculated. This case's series take this value. Its route or site, before it relaxed: at an OH bonded to one Ga, with that group's own hydrogen. In it O154 is bonded to Si169 and Ga126; Si169 is bonded to H170, H171, O154 and Cl172.", "eV": {"r²SCAN+rVV10": -0.55, "HSE06-D3(BJ)": -0.55, "rev-vdW-DF2": -0.43, "RPBE": 0.18}, "agreement": "The slab's 3 methods with dispersion agree on the sign, and span 0.12 eV, or 22% of r²SCAN+rVV10's value. RPBE, without dispersion, has the opposite sign to r²SCAN+rVV10."}, {"quantity": "reaction energy before anything leaves", "definition": "The energy of the path's end less that of the reactants apart.", "eV": {"r²SCAN+rVV10": -0.59, "HSE06-D3(BJ)": -0.59, "rev-vdW-DF2": -0.44, "RPBE": 0.51}, "agreement": "The slab's 3 methods with dispersion agree on the sign, and span 0.15 eV, or 25% of r²SCAN+rVV10's value. RPBE, without dispersion, has the opposite sign to r²SCAN+rVV10.", "zero_point_term_to_add_eV": {"r²SCAN+rVV10": -0.06}}, {"quantity": "desorption energy of what leaves", "definition": "The energy of the products apart less that of the path's end. It includes the surface's relaxation afterwards, and no barrier to it was searched for.", "eV": {"r²SCAN+rVV10": 0.38, "HSE06-D3(BJ)": 0.34, "rev-vdW-DF2": 0.31, "RPBE": -0.21}, "agreement": "The slab's 3 methods with dispersion agree on the sign, and span 0.07 eV, or 18% of r²SCAN+rVV10's value. RPBE, without dispersion, has the opposite sign to r²SCAN+rVV10.", "zero_point_term_to_add_eV": {"r²SCAN+rVV10": -0.05}}], "rate_constants": {"about": "log₁₀ of rates in s⁻¹ over one saddle at one site, by harmonic transition-state theory. Each takes its method's energies, and r²SCAN+rVV10's quantum vibrations of the atoms that the zero-point terms cover, with those under 50 cm⁻¹ raised to that. The spread is that of the methods with dispersion. It isn't the whole error, since tunnelling, other paths, anharmonic motion and the other atoms' entropy are left out. None is given where a barrier is too low for the theory, or from a molecule that the method binds by under 3kT. They haven't been checked against measurements, and aren't rates of growth or etching.", "tables": [{"of": "From the gas over saddle 1. It's for a free site and an ideal gas at 1 Torr, and holds while adsorbed molecules mostly desorb again. None is given where they would mostly fill the site.", "rates": [{"celsius": 100, "log10_per_second": {"r²SCAN+rVV10": 2.4, "HSE06-D3(BJ)": 2.9, "rev-vdW-DF2": 1.2, "RPBE": -9.7}, "spread_in_decades": 1.7}, {"celsius": 200, "log10_per_second": {"r²SCAN+rVV10": 2.0, "HSE06-D3(BJ)": 2.5, "rev-vdW-DF2": 1.1, "RPBE": -7.5}, "spread_in_decades": 1.4}, {"celsius": 300, "log10_per_second": {"r²SCAN+rVV10": 1.9, "HSE06-D3(BJ)": 2.2, "rev-vdW-DF2": 1.1, "RPBE": -6.0}, "spread_in_decades": 1.1}, {"celsius": 400, "log10_per_second": {"r²SCAN+rVV10": 1.7, "HSE06-D3(BJ)": 2.1, "rev-vdW-DF2": 1.1, "RPBE": -5.0}, "spread_in_decades": 1.0}]}]}, "notes": ["Where two minima follow each other on the path, the saddle between them wasn't located. They can differ in conformation or in bonding.", "HSE06-D3(BJ)'s exact exchange is on VASP's coarser grid (PRECFOCK = Fast). "], "states": {"about": "All of these are r²SCAN+rVV10's, unless a key names another method. An atom's number is its place in the cell, and a bonded neighbour is any atom within about 1.3 times the sum of the covalent radii, which at a saddle can be a mere contact. Energies count from the surface before the step, with any arriving gas far away. An imaginary wavenumber is from DFT's curvature along a direction that the optimiser's model gave, so its size is roughly a lower limit. Stiff vibrations are the harmonic ones above 1300 cm⁻¹, of the atoms around the reacting bonds alone. A slab's gap and edges are those of the whole thin slab at its k-points, surface states and underside included, so they aren't the material's own. Where a molecule has no bound empty level, its LUMO is a state of its box. The dipole is the whole cell's, and is positive where its positive end is on top. Bader's charges are from VASP's smooth valence density, in basins that critic2 found, and in tests lay up to 0.23 e from those of our DFT code (about 6% of Si's, and 10% of H's). ", "in_order": [{"state": "the surface before the step", "is": "a minimum", "lengths_Å": {"O157–H163": 0.98}, "stiff_vibrations_per_cm": [2912, 3260, 3559], "bonded_neighbours_Å": {"O157": "H163 0.98, Ga141 1.81", "H163": "O157 0.98"}, "bader_charges_e": {"O157": -1.31, "H163": 0.68}, "gap_eV": {"r²SCAN+rVV10": 3.4, "HSE06-D3(BJ)": 4.62}, "band_edges_from_the_vacuum_eV": {"r²SCAN+rVV10": {"highest_filled": -6.92, "lowest_empty": -3.52}, "HSE06-D3(BJ)": {"highest_filled": -7.8, "lowest_empty": -3.18}}, "dipole_e_Å": -0.06}, {"state": "the arriving gas", "is": "a molecule of SiH₂Cl₂", "lengths_Å": {"Si169–Cl173": 2.04}, "stiff_vibrations_per_cm": [2263, 2276], "bonded_neighbours_Å": {"Si169": "H170 1.47, H171 1.47, Cl172 2.04, Cl173 2.04", "Cl173": "Si169 2.04"}, "bader_charges_e": {"Si169": 2.75, "Cl173": -0.75}, "homo_lumo_gap_eV": {"r²SCAN+rVV10": 7.39, "HSE06-D3(BJ)": 8.03}}, {"state": "the adsorbed complex", "is": "a minimum off the path, the lowest that was found with the gas whole, which may lie at another site", "energy_eV": -1.05, "lengths_Å": {"Si169–Cl173": 2.29, "Si169–O138": 1.77, "Si169–O135": 1.78}, "stiff_vibrations_per_cm": [1312, 1364, 1771, 1983, 3016, 3298, 3573], "bonded_neighbours_Å": {"O135": "Si169 1.78, Ga109 1.89, Ga127 2.13", "O138": "Si169 1.77, Ga118 1.87, Ga126 1.99", "Si169": "H171 1.51, H170 1.57, O138 1.77, O135 1.78, Cl173 2.29, Cl172 2.33", "Cl173": "Si169 2.29"}, "bader_charges_e": {"O135": -1.44, "O138": -1.44, "Si169": 2.92, "Cl173": -0.75, "sum over the atoms from the gas": 0.18}, "gap_eV": {"r²SCAN+rVV10": 3.28, "HSE06-D3(BJ)": 4.25}, "dipole_e_Å": -0.36, "other_bonds_since_the_reactants": "Ga126–Cl172, Ga127–H170, O135–Si169, O138–Si169, H147–O153 and H150–O156 formed, and O135–H147 and O138–H150 parted"}, {"state": "the path's start", "is": "a minimum", "energy_eV": -0.35, "lengths_Å": {"H163–Cl173": 3.46, "Si169–O157": 3.15, "O157–H163": 0.98, "Si169–Cl173": 2.03}}, {"state": "saddle 1", "is": "a saddle", "energy_eV": -0.19, "lengths_Å": {"H163–Cl173": 3.22, "Si169–O157": 2.28, "O157–H163": 1.0, "Si169–Cl173": 2.09}, "angles_deg": {"O157–H163–Cl173": 60, "Si169–Cl173–H163": 53, "H163–O157–Si169": 96, "Cl173–Si169–O157": 82}, "stiff_vibrations_per_cm": [2202, 2268, 2965, 3130, 3277], "bonded_neighbours_Å": {"O157": "H163 1.00, Ga141 1.82", "H163": "O157 1.00", "Si169": "H170 1.47, H171 1.48, Cl173 2.09, Cl172 2.10", "Cl173": "Si169 2.09"}, "bader_charges_e": {"O157": -1.36, "H163": 0.7, "Si169": 2.76, "Cl173": -0.75}, "gap_eV": {"r²SCAN+rVV10": 3.4, "HSE06-D3(BJ)": 4.4}, "dipole_e_Å": -0.37}, {"state": "intermediate 1", "is": "a minimum", "energy_eV": -1.72, "lengths_Å": {"H163–Cl173": 4.71, "Si169–O157": 1.61, "O157–H163": 1.95, "Si169–Cl173": 4.06}, "stiff_vibrations_per_cm": [2242, 2271, 3083, 3298, 3588], "bonded_neighbours_Å": {"O157": "Si169 1.61, Ga141 1.82", "H163": "O159 0.97", "Si169": "H171 1.47, H170 1.48, O157 1.61, Cl172 2.08", "Cl173": "Ga128 2.36"}, "bader_charges_e": {"O157": -1.49, "H163": 0.71, "Si169": 2.84, "Cl173": -0.7}, "gap_eV": {"r²SCAN+rVV10": 3.28, "HSE06-D3(BJ)": 4.31}, "dipole_e_Å": -0.09, "other_bonds_since_the_reactants": "Ga128–Cl173 and O159–H163 formed"}, {"state": "intermediate 2", "is": "a minimum", "energy_eV": -0.57, "lengths_Å": {"H163–Cl173": 1.83, "Si169–O157": 1.7, "O157–H163": 1.06, "Si169–Cl173": 3.43}}, {"state": "saddle 2", "is": "a saddle", "energy_eV": -0.55, "lengths_Å": {"H163–Cl173": 1.53, "Si169–O157": 1.67, "O157–H163": 1.25, "Si169–Cl173": 3.46}, "angles_deg": {"O157–H163–Cl173": 171, "Si169–Cl173–H163": 32, "H163–O157–Si169": 104, "Cl173–Si169–O157": 53}, "imaginary_wavenumber_per_cm": 308, "stiff_vibrations_per_cm": [2222, 2323, 3013, 3299], "bonded_neighbours_Å": {"O157": "H163 1.25, Si169 1.67, Ga141 1.87", "H163": "O157 1.25, Cl173 1.53", "Si169": "H170 1.46, H171 1.48, O157 1.67, Cl172 2.07", "Cl173": "H163 1.53"}, "bader_charges_e": {"O157": -1.43, "H163": 0.54, "Si169": 2.82, "Cl173": -0.61}, "gap_eV": {"r²SCAN+rVV10": 3.4, "HSE06-D3(BJ)": 4.53}, "dipole_e_Å": -0.32}, {"state": "the path's end", "is": "a minimum", "energy_eV": -0.59, "lengths_Å": {"H163–Cl173": 1.34, "Si169–O157": 1.64, "O157–H163": 1.68, "Si169–Cl173": 3.62}, "stiff_vibrations_per_cm": [2156, 2203, 2298, 2970, 3283], "bonded_neighbours_Å": {"O157": "Si169 1.64, Ga141 1.83", "H163": "Cl173 1.34", "Si169": "H170 1.47, H171 1.48, O157 1.64, Cl172 2.08", "Cl173": "H163 1.34"}, "bader_charges_e": {"O157": -1.46, "H163": 0.43, "Si169": 2.83, "Cl173": -0.45}, "gap_eV": {"r²SCAN+rVV10": 3.34, "HSE06-D3(BJ)": 4.53}, "dipole_e_Å": -0.26}, {"state": "the surface after the step", "is": "a minimum", "lengths_Å": {"Si169–O157": 1.62}, "stiff_vibrations_per_cm": [2197, 2284, 2928, 3293], "bonded_neighbours_Å": {"O157": "Si169 1.62, Ga141 1.81", "Si169": "H170 1.47, H171 1.48, O157 1.62, Cl172 2.08"}, "bader_charges_e": {"O157": -1.48, "Si169": 2.84}, "gap_eV": {"r²SCAN+rVV10": 3.28, "HSE06-D3(BJ)": 4.44}, "band_edges_from_the_vacuum_eV": {"r²SCAN+rVV10": {"highest_filled": -7.05, "lowest_empty": -3.76}, "HSE06-D3(BJ)": {"highest_filled": -7.86, "lowest_empty": -3.42}}, "dipole_e_Å": -0.25}, {"state": "the leaving gas", "is": "a molecule of HCl", "lengths_Å": {"H163–Cl173": 1.28}, "stiff_vibrations_per_cm": [2976], "bonded_neighbours_Å": {"H163": "Cl173 1.28", "Cl173": "H163 1.28"}, "bader_charges_e": {"H163": 0.29, "Cl173": -0.29}, "homo_lumo_gap_eV": {"r²SCAN+rVV10": 7.8, "HSE06-D3(BJ)": 8.31}}]}, "structures": {"about": "Positions in Å of the reacting groups and the atoms that hold them, with the vacuum along +z. The slab is periodic in its plane, so two bonded atoms may be printed a cell apart. The minima and saddles are r²SCAN+rVV10's.", "the path's start": "Ga141 1.29 12.87 15.84; O157 1.44 11.81 17.30; H163 0.54 11.64 17.63; Si169 1.84 12.58 20.33; H170 0.49 12.59 19.76; H171 1.85 12.97 21.75; Cl172 3.00 13.97 19.35; Cl173 2.67 10.72 20.20", "saddle 1": "Ga141 1.30 12.90 15.86; O157 1.21 11.98 17.43; H163 0.24 11.82 17.59; Si169 1.82 11.88 19.63; H170 0.37 12.07 19.68; H171 2.27 11.80 21.04; Cl172 2.91 13.61 19.14; Cl173 2.43 9.97 19.07", "saddle 2": "Ga141 1.29 12.89 15.83; O157 1.22 12.08 17.52; H163 1.49 10.89 17.80; Si169 0.58 12.69 18.94; H170 -0.09 11.65 19.72; H171 1.74 13.26 19.65; Cl172 -0.66 14.33 18.73; Cl173 1.79 9.50 18.37", "the path's end": "Ga141 1.30 12.89 15.84; O157 1.27 12.13 17.51; H163 1.41 10.51 17.95; Si169 0.72 12.76 18.91; H170 0.10 11.73 19.76; H171 1.88 13.38 19.59; Cl172 -0.60 14.36 18.77; Cl173 1.65 9.29 18.45"}, "notes_on_the_results": {"doubts": ["The path's start lies 0.70 eV above the adsorbed complex. No path up to it was converged, so a higher saddle may lie there. Or a much easier way may start from that complex.", "Intermediate 2 lies 1.15 eV above intermediate 1. No path up to it was converged, so a higher saddle may lie there.", "By the adsorbed complex, O135–H147 and O138–H150 parted too. The equation doesn't show that, and the energies include it.", "By intermediate 1, O159–H163 formed too. The equation doesn't show that, and the energies include it.", "Another proposed path, which might be lower, came to nothing in DFT. The path has a hump, at which no saddle was found.", "The barrier counts from a well 0.67 eV below the whole adsorbed gas, in which a ligand has passed to the surface (Ga128–Cl173 formed). It isn't that of a direct exchange."]}, "run_times": ["search for the step's paths with the learned potential PET-MAD and D3(BJ) (173 atoms): 9,579 s on 16 vCPUs (AMD EPYC).", "first guesses at the step's saddles with the learned potential PET-MAD and D3(BJ) (173 atoms): 583 s on 16 vCPUs (AMD EPYC).", "searches for saddles and their ends with a learned potential, and not DFT, 3 runs (173 atoms): 38 to 559 s each on one shared H100.", "turning groups about their bonds, with no energies: 6 s on 4 vCPUs (AMD EPYC).", "relaxations with a learned potential, and not DFT, 2 runs (171 to 173 atoms): 24 to 53 s each on one shared H100.", "checks of the proposed structures with the learned potential PET-MAD and D3(BJ), 2 runs (173 atoms): 50 to 392 s each on 8 vCPUs (AMD EPYC).", "r²SCAN+rVV10 relaxation in VASP, with the learned potential PET-MAD choosing the steps, 11 runs (168 to 173 atoms): 1,035 to 3,074 s each on 32 vCPUs (AMD EPYC, Intel Xeon).", "r²SCAN+rVV10 single point in VASP, after a rough start in RPBE, 17 runs (168 to 173 atoms): 640 to 1,968 s each on 32 vCPUs (AMD EPYC, Intel Xeon).", "r²SCAN+rVV10 relaxation of a molecule in VASP, with the learned potential PET-MAD choosing the steps, 2 runs (2 to 5 atoms): 90 to 144 s each on 8 vCPUs (AMD EPYC, Intel Xeon).", "r²SCAN+rVV10 single point of a molecule in VASP, after a rough start in RPBE, 2 runs (2 to 5 atoms): 99 to 125 s each on 8 vCPUs (AMD EPYC, Intel Xeon).", "r²SCAN+rVV10 search for saddles and their ends in VASP, with the learned potential PET-MAD choosing the steps (173 atoms): 72,578 s on 32 vCPUs (AMD EPYC).", "search for the lowest product with the learned potential PET-MAD and D3(BJ) (173 atoms): 920 s on 16 vCPUs (AMD EPYC).", "relaxations with the learned potential PET-MAD and D3(BJ) (171 atoms): 147 s on 16 vCPUs (AMD EPYC).", "rev-vdW-DF2 single point in VASP, after a rough start in RPBE, 8 runs (168 to 173 atoms): 557 to 1,576 s each on 16 vCPUs (AMD EPYC, Intel Xeon).", "RPBE single point in VASP, after a rough start in RPBE, 8 runs (168 to 173 atoms): 426 to 811 s each on 16 vCPUs (AMD EPYC, Intel Xeon).", "HSE06-D3(BJ) single point in VASP, after a rough start in RPBE, 8 runs (168 to 173 atoms): 1,343 to 2,801 s each on 32 vCPUs (AMD EPYC, Intel Xeon).", "rev-vdW-DF2 single point of a molecule in VASP, after a rough start in RPBE, 2 runs (2 to 5 atoms): 38 s each on 8 vCPUs (AMD EPYC).", "RPBE single point of a molecule in VASP, after a rough start in RPBE, 2 runs (2 to 5 atoms): 22 to 23 s each on 8 vCPUs (AMD EPYC).", "HSE06-D3(BJ) single point of a molecule in VASP, after a rough start in RPBE, 2 runs (2 to 5 atoms): 28 to 33 s each on 8 vCPUs (AMD EPYC, Intel Xeon).", "r²SCAN+rVV10 force constants by finite differences in VASP, 7 runs (168 to 173 atoms): 12,730 to 44,077 s each on 32 vCPUs (AMD EPYC, Intel Xeon).", "r²SCAN+rVV10 force constants by finite differences in VASP, 2 runs (2 to 5 atoms): 260 to 984 s each on 8 vCPUs (AMD EPYC, Intel Xeon)."]}